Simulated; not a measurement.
{"formula": "Ca2CoAlO5", "space_group": "P1", "property": "magnetic ground state among collinear orders", "method": {"name": "r²SCAN+U (U = 2.3 eV on Co)", "program": "dft", "known_error": "On oxides and halides with a U in our tests, it told rightly whether a magnet has a net moment or is an antiferromagnet in 158 of 184, missed measured ordered moments by 0.3 μB on average, and gave an order to 10 of 11 that really have none. Its competing phases and elements may have used any of our builds. Put on one zero, their energies agreed within 0.13 meV per atom in nine of ten, but about one magnetic run in fifty ended in another state."}, "notes": ["The moments are spins alone, and a site's is that within a sphere whose radius is about 0.4 of its atom's shortest bond.", "A label such as Co1 counts that element's sites, in the structure's order.", "In our tests on oxides, the gap in r²SCAN with a U missed measured ones by 0.5 eV on average, and was about as often too wide as too narrow.", "With a U, an order of the d orbitals can distort a crystal far more than it really does."], "caution": "Some of these results are doubtful; see the notes after them.", "values": {"magnetic_order": "ferromagnetic", "kind_of_order_is_decided_in_this_method": false, "net_moment_μB_per_formula_unit": 3.0, "magnetisation_T": 0.33, "site_moments_μB": {"Co1": 2.0, "Co2": 2.86, "O8": 0.06, "O7": 0.15, "O3": 0.16, "O2": 0.06, "O6": 0.06, "O5": 0.06, "O1": 0.05, "O10": 0.05}, "list_of_orders_from_another_structure_or_filling": [{"order": "spins opposed in none of the Co–Co pairs at 3.81 Å, none at 5.22 Å and all at 7.31 Å", "energy_meV_per_magnetic_atom": -3.1}, {"order": "parallel spins", "energy_meV_per_magnetic_atom": 0}, {"order": "spins opposed in half of the Co–Co pairs at 3.81 Å, all at 5.22 Å and all at 7.31 Å", "energy_meV_per_magnetic_atom": 26}, {"order": "spins opposed in half of the Co–Co pairs at 3.81 Å, none at 5.22 Å and half at 7.31 Å", "energy_meV_per_magnetic_atom": 26}, {"order": "spins opposed in all of the Co–Co pairs at 3.81 Å, none at 5.22 Å and all at 7.31 Å", "energy_meV_per_magnetic_atom": 93}]}, "structure": {"cell": {"a": 5.227, "b": 5.532, "c": 8.222, "alpha": 109.07, "beta": 108.2, "gamma": 90.99}, "sites": [["Ca", "1a", 0, 0, 0], ["Ca", "1a", 0.2176, 0.2818, 0.4393], ["Ca", "1a", 0.4938, 0.5603, 0.9978], ["Ca", "1a", 0.715, 0.7196, 0.4395], ["Co", "1a", 0.1158, 0.64, 0.2183], ["Co", "1a", 0.617, 0.14, 0.2186], ["Al", "1a", 0.3223, 0.9662, 0.7223], ["Al", "1a", 0.8215, 0.3147, 0.7162], ["O", "1a", 0.2964, 0.7168, 0.522], ["O", "1a", 0.3478, 0.3874, 0.1916], ["O", "1a", 0.3771, 0.9149, 0.2451], ["O", "1a", 0.4859, 0.2503, 0.7197], ["O", "1a", 0.4933, 0.9359, 0.9333], ["O", "1a", 0.7815, 0.3459, 0.505], ["O", "1a", 0.8523, 0.3721, 0.193], ["O", "1a", 0.8803, 0.8868, 0.2461], ["O", "1a", 0.985, 0.0331, 0.7191], ["O", "1a", 0.9963, 0.5659, 0.9172]], "relaxed_in": "r²SCAN+U (U = 2.3 eV on Co)", "starting_structure": "a calculated one from the Materials Project"}, "ground_state": {"method": "r²SCAN+U", "program": "dft", "energy_above_hull_meV_per_atom": 36}, "notes_on_the_results": {"notes": ["By their coarse meshes of k-points, the list's energies can be several meV off.", "The runs in the list of orders had another structure, spin state or filling of the orbitals than the ground state, so their energies don't measure the coupling of its spins.", "The crystal's relaxation began in space group C2 with 18 atoms in the primitive cell, and didn't keep that symmetry.", "The magnetic order is undecided, since an order that lay near or below parallel spins in rougher runs has no final run on this structure. The values are for the lowest that has one. The pairs that O bridges at over 140° are Co–O–Co at 3.77 Å (168 to 169°) and 3.84 Å (167 to 168°).", "This is the lowest state found from ten collinear starts. The list's distances and energies, per Co, are from rougher runs with fewer k-points, on the structure to which parallel spins first relaxed. With the two compared states relaxed and with the full k-points, the best other state (spins opposed in half of the pairs at 3.81 Å, all at 5.22 Å and all at 7.31 Å) lies 10.5 meV per Co higher. The list leaves out further states, from +27 up.", "Parallel spins gain 20 meV per Co by a distortion that changes the crystal's symmetry, to which an opposed order led.", "Another order, which lay 3.1 meV per Co below parallel spins in the rougher runs, has no final run on this state's structure. So their lead may be smaller.", "The electrons with a U may settle in several states, and this is the lowest that a search found in this cell. The orbitals with a U have less symmetry than the starting structure, and the atoms were free to follow."]}}